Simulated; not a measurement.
{"formula": "Y2Ir3CuP4", "space_group": "P-4m2", "property": "orbital make-up of the electronic states", "method": {"name": "r²SCAN, with Löwdin's projections of the states", "program": "our DFT code", "known_error": "In our tests on 61 crystals, our DFT code and VASP agreed within 0.05 eV on a centre and 1 point on a share nine times in ten, but another choice of orbitals often changes a share by 10 to 60% of itself, and typically moves a centre by 0.1 eV, or by 0.3 for an early metal's d and 0.7 for a metal's p."}, "notes": ["Our DFT code projects the states on free atoms' orbitals, made orthogonal by Löwdin's method, and our own script averages over energy, so counts and shares are approximate.", "A shell's centre is the mean energy of the middle 80% of its filled states, over all its element's atoms, and its marks are the means around their 10% and 90% points. Its count includes its share of the bonds, so a formally empty shell has one too.", "Energies are from the Fermi level, and states are counted down to −12 eV, or −17 for Y 4d and P 3p. A shell may have gaps between its marks, so its centre is a mean and needn't be a level. Weight in a distant band can pull a mark far out, and the centre too.", "Densities of states are of both spins, and are converged to about 5%, except beside narrow peaks and in dips. Those at the Fermi level are averaged over about 0.1 eV, so beside a steep edge they take in its tail.", "The rest of the states lies in shells that aren't named, such as most elements' outer s, or in no orbital, as between the atoms. Most metals' empty p shells aren't projected on, so their neighbours' counts and shares take in part of that weight.", "The d shell of Y is wide enough to take in part of the neighbours' states, so its weight in the filled states and at the Fermi level can be too high.", "These states are calculated without spin–orbit coupling, which would split Ir 5d."], "structure": {"cell": {"a": 4.132, "c": 9.419}, "sites": [["Y", "2g", 0, 0.5, 0.255], ["Ir", "1a", 0, 0, 0], ["Ir", "2g", 0, 0.5, 0.6139], ["Cu", "1b", 0.5, 0.5, 0], ["P", "1c", 0.5, 0.5, 0.5], ["P", "1d", 0, 0, 0.5], ["P", "2g", 0, 0.5, 0.8638]], "relaxed_in": "r²SCAN", "starting_structure": "a calculated one from the Alexandria database"}, "values": {"filled_shells": {"Y 4d": {"electrons_per_atom": 2.2, "centre_eV": -3.16, "lower_mark_eV": null, "upper_mark_eV": -0.5}, "Ir 5d": {"electrons_per_atom": 7.9, "centre_eV": -3.8, "lower_mark_eV": -6.7, "upper_mark_eV": -1.2}, "Cu 3d": {"electrons_per_atom": 9.7, "centre_eV": -3.6, "lower_mark_eV": -4.9, "upper_mark_eV": -2.3}, "P 3p": {"electrons_per_atom": 3.6, "centre_eV": -5.18, "lower_mark_eV": -7.7, "upper_mark_eV": -1.2}}, "states_at_the_fermi_level_per_eV_per_atom": 0.39, "mean_states_per_eV_per_atom_in_ranges_from_the_fermi_level": {"−1.5 to 0 eV": 0.51, "−0.3 to 0 eV": 0.42, "0 to 0.3 eV": 0.33, "0 to 1.5 eV": 0.27}, "shares_at_the_fermi_level_percent": {"Ir 5d": 38, "P 3p": 24, "Y 4d": 20, "Cu 3d": 4, "the rest": 14}, "states_at_the_fermi_level_per_eV_per_atom_of_its_element": {"Y 4d": 0.39, "Ir 5d": 0.49, "Cu 3d": 0.17, "P 3p": 0.23}}, "ground_state": {"method": "r²SCAN", "program": "our DFT code", "energy_above_hull_meV_per_atom": 101, "magnetic_order": "none"}, "notes_on_the_results": {"notes": ["Part of Y 4d lies far down, among the s bands, which pull its lower mark down to −9.7 eV, so that isn't given as a value.", "Within 1.5 eV of the Fermi level the density of states, per eV and atom and averaged over about 0.1 eV, is highest (0.67) at −1.25 eV. Within 1.5 eV of the Fermi level it is lowest (0.18) at +1.45 eV."]}, "run_times": {"this_property": ["Our DFT code, r²SCAN single point with density of states (10 atoms, 324 k-points, 1,792-point k-mesh for the density of states): 34 s on 16 vCPUs (AMD EPYC)."]}}